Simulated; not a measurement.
{"formula": "LaMn2C2", "space_group": "Fddd", "property": "plasma frequency and Fermi velocity", "method": {"name": "r²SCAN", "program": "The DFT code and BoltzTraP2 26.3.1", "known_error": "In our tests on 28 metals, its plasma frequencies missed the measured ones by 13% in the median and were mostly too high, most of all in the magnets Fe and FeSn, at 1.7 and 2.6 times the measured."}, "notes": ["BoltzTraP2 interpolated the bands from 729 irreducible k-points. The sums over the Fermi surface are at 300 K, without spin–orbit coupling. The plasma frequency is Drude's, unscreened. All electrons are taken to have one mean free path λ, which isn't calculated. Correlations that make electrons heavier are left out.", "These are the figures of the magnetic order that is given, and can change much with that order.", "The remaining notes are on the crystal's structure and ground state.", "r²SCAN can give a metal moments that are too large, or that the real one lacks, and can choose the wrong order."], "caution": "The crystal's structure or ground state is in some doubt; see the notes after the results.", "structure": {"origin_choice": 2, "cell": {"a": 6.286, "b": 8.865, "c": 9.366}, "sites": [["La", "8a", 0.125, 0.125, 0.125], ["Mn", "16g", 0.125, 0.125, 0.4916], ["C", "16f", 0.125, 0.4414, 0.125]], "relaxed_in": "r²SCAN", "starting_structure": "a calculated one from the Alexandria database"}, "values": {"plasma_frequency_eV": 2.07, "rms_fermi_velocity_1e5_m_per_s": 2.13, "resistivity_times_mean_free_path_1e-16_ohm_m2": 26.4, "lowest_plasma_frequency_eV": 1.87, "highest_plasma_frequency_eV": 2.19, "resistivity_times_mean_free_path_along_best_axis_1e-16_ohm_m2": 23.6, "resistivity_times_mean_free_path_along_worst_axis_1e-16_ohm_m2": 31.0}, "ground_state": {"method": "r²SCAN", "program": "dft", "energy_above_hull_meV_per_atom": 93, "magnetic_order": "antiferromagnetic"}, "notes_on_the_results": {"notes": ["The plasma frequency is 2.19 eV along c, 2.15 along b and 1.87 along a, with a root mean square of 2.07. On their own k-mesh, these sums have 0.48 states per eV and atom at the Fermi level.", "The resistivity times λ is 23.6 × 10⁻¹⁶ Ω m² along c, 25.5 along b and 31.0 along a, with a harmonic mean of 26.4.", "The remaining notes are on the crystal's structure and ground state.", "Another structure of this formula, one from OQMD in space group I4/mmm, lies 30 meV per atom below the crystal."]}, "run_times": {"this_property": ["r²SCAN single point with band energies, 5 runs (10 atoms, 9×9×9 k-mesh, spin-polarised): from 28 s (bands at 106 k-points) to 50 s (bands at 729 k-points) on 16 vCPUs (AMD EPYC), summing to 3.2 min.", "BoltzTraP2, band interpolation and Boltzmann transport, 3 runs (10 atoms, 10 bands): from 6 s (106 irreducible k-points) to 10 s (729 irreducible k-points) on 4 vCPUs (AMD EPYC), summing to 22 s.", "Together these used 53 vCPU-minutes."]}}